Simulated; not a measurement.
{"formula": "Ga1.5Ag0.5O3", "space_group": "C2/m", "property": "random alloy", "of": {"alloy": "(Ga1-xAgx)2O3", "x": 0.25}, "method": {"name": "r²SCAN on a special quasirandom cell of 60 atoms, at 0 K and without the entropy of mixing; the gap is HSE06's without spin–orbit coupling, from that cell's highest filled level to its lowest empty one", "program": "The DFT code, and icet 4.0 for the arrangement", "known_error": "We have no test on such magnets, and in our tests on 44 magnetic insulators of 3d metals HSE06 missed the measured gap by 0.7 eV on average."}, "notes": ["The gap is that of one small arrangement, whose outermost levels may lie on a few atoms, so it can differ in a larger cell.", "Without a U, r²SCAN's gap in a compound with moments on an open d shell can be several times too narrow, or missing.", "HSE06 can hold up the moments of an open d shell, and open a false gap in a compound that is really a metal, or make a real gap far too wide.", "The distances are means over each shared site's 4 or 6 nearest atoms in the structure that is given, and leave out any bond that the cell has formed since.", "Ag is spread evenly over 2 kinds of site, though real atoms may prefer one.", "The formation energy is relative to α-Ga, fcc Ag and O₂ molecules."], "caution": "Some of these results are doubtful; see the notes after them.", "structure": {"cell": {"a": 12.088, "b": 3.161, "c": 6.001, "beta": 104.61}, "sites": [[{"Ga": 0.75, "Ag": 0.25}, "4i", 0.1011, 0, 0.3101], [{"Ga": 0.75, "Ag": 0.25}, "4i", 0.3449, 0, 0.1789], ["O", "4i", 0.1681, 0, 0.6173], ["O", "4i", 0.1737, 0, 0.0621], ["O", "4i", 0.4913, 0, 0.7515]], "relaxed_in": "r²SCAN", "starting_structure": "one between the relaxed Ga2O3 and Ag2O3, both begun in the structure of Ga2O3, which is a measured one from the Crystallography Open Database"}, "values": {"band_gap_eV": 1.02, "mixing_energy_meV_per_atom": 58.2, "interaction_parameter_eV_per_shared_site": 0.775, "formation_energy_eV_per_atom": -1.469, "net_spin_moment_μB_per_atom": 0.03, "mean_sizes_of_spin_moments_in_atomic_spheres_μB": {"Ag": 0.11}, "density_g_per_cm3": 6.18, "volume_Å3_per_atom": 11.09, "volume_above_vegards_law_percent": 0.1, "mean_lengths_of_the_given_structures_bonds_Å": {"Ga–O": 1.95, "Ag–O": 2.15}}, "ground_state": {"method": "r²SCAN", "program": "dft", "energy_above_hull_meV_per_atom": 146}, "notes_on_the_results": {"notes": ["The cell didn't keep the structure that is given, since its atoms moved up to 0.9 Å from their sites, so its values are those of a distorted form.", "Ag2O3 keeps this space group, but differs much from Ga2O3 in its atoms' places or its cell's shape, and the mixing energy and Vegard's law are taken from that form.", "By a learned potential, Ag2O3 would distort in this structure and gain 94 meV per atom. Its energy and volume leave that out, while the alloy's cell was free to distort, so the mixing energy may be too low, and the departure from Vegard's law may be the distortion's.", "Among measured and predicted phases the hull is of Ga2O3 (C2/m), AgGaO2 (P6_3/mmc) and solid O2 (C2/m), and lies 88 meV per atom below those end members.", "Neither end member was found to have moments, and the cell was started with parallel spins on Ag. Another cell, which was started without spin, gave a mixing energy of 59.5 meV per atom, at x = 0.25. No other start was tried, so a lower state may exist.", "The structure is the supercell's average, in Ga2O3's symmetry, and the atoms lie up to 0.92 Å from its sites. A learned potential took the relaxation's first steps, and DFT finished it."]}, "run_times": {"this_property": ["r²SCAN single point, 2 runs (10 atoms): 12 s (405 k-points) and 21 s (96 k-points, spin-polarised) on 4 vCPUs (Intel Xeon).", "r²SCAN relaxation (10 atoms, 96 k-points, 6 steps): 25 s on 4 vCPUs (Intel Xeon).", "r²SCAN single point with band energies, 3 runs (10 atoms, 96 k-points): from 13 s (bands at 34 k-points) to 35 s (bands at 179 k-points) on 4 vCPUs (Intel Xeon), summing to 63 s.", "The learned potential PET-MAD, first guess at the structure, which DFT may not use (10 atoms): 12 s on 4 vCPUs (AMD EPYC).", "r²SCAN single point, 13 runs (10 atoms): from 6 s (144 k-points, light settings) to 24 s (144 k-points, spin-polarised, light settings) on 4 vCPUs (Intel Xeon), summing to 3.4 min.", "r²SCAN single point, 9 runs: from 6 s (20 atoms, 80 k-points, spin-polarised, light settings) to 7.1 min (60 atoms, 150 k-points, spin-polarised) on 16 vCPUs, summing to 11 min.", "r²SCAN relaxation, 6 runs: from 3 s (10 atoms, 120 k-points, 2 steps) to 3.3 min (60 atoms, 72 k-points, spin-polarised, 3 steps) on 16 vCPUs, summing to 5.7 min.", "r²SCAN single point with band energies, 4 runs: from 9 s (10 atoms, 392 k-points, bands at 451 k-points) to 11 min (60 atoms, 150 k-points, bands at 142 k-points, spin-polarised) on 16 vCPUs, summing to 22 min.", "The learned potential PET-OMat, relaxations of the shaken end members, with the choice of their supercell (60 atoms): 53 s on 4 vCPUs (Intel Xeon).", "icet and the learned potential PET-OMat, search for a special quasirandom structure, and its relaxation to start DFT from (60 atoms): 38 s on 4 vCPUs (Intel Xeon).", "r²SCAN relaxation, unconverged, 2 runs (60 atoms, 72 k-points): 2.8 min (7 steps) and 5.7 min (spin-polarised, 6 steps) on 16 vCPUs (AMD EPYC).", "HSE06 single point with band energies (60 atoms, 8 k-points, bands at 3 k-points, spin-polarised): 3.9 min on 32 vCPUs (Intel Xeon).", "Together these used 15 vCPU-hours.", "Its runs, timed or not, include those on its pure end members."]}}